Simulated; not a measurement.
{"formula": "Y2NiPt3In2", "space_group": "P3m1", "property": "orbital make-up of the electronic states", "method": {"name": "r²SCAN, with Löwdin's projections of the states", "program": "our DFT code", "known_error": "In our tests on 61 crystals, our DFT code and VASP agreed within 0.05 eV on a centre and 1 point on a share nine times in ten, but another choice of orbitals often changes a share by 10 to 60% of itself, and typically moves a centre by 0.1 eV, or by 0.3 for an early metal's d and 0.7 for a metal's p."}, "notes": ["Our DFT code projects the states on free atoms' orbitals, made orthogonal by Löwdin's method, and our own script averages over energy, so counts and shares are approximate.", "A shell's centre is the mean energy of the middle 80% of its filled states, over all its element's atoms, and its marks are the means around their 10% and 90% points. Its count includes its share of the bonds, so a formally empty shell has one too.", "Energies are from the Fermi level, and states are counted down to −12 eV, or −17 for Y 4d, In 5s and In 5p. A shell may have gaps between its marks, so its centre is a mean and needn't be a level. Weight in a distant band can pull a mark far out, and the centre too.", "Densities of states are of both spins, and are converged to about 5%, except beside narrow peaks and in dips. Those at the Fermi level are averaged over about 0.1 eV, so beside a steep edge they take in its tail.", "The rest of the states lies in shells that aren't named, such as most elements' outer s, or in no orbital, as between the atoms. Most metals' empty p shells aren't projected on, so their neighbours' counts and shares take in part of that weight.", "The d shell of Y is wide enough to take in part of the neighbours' states, so its weight in the filled states and at the Fermi level can be too high.", "These states are calculated without spin–orbit coupling, which would split In 5p and Pt 5d."], "structure": {"cell": {"a": 4.516, "c": 8.882}, "sites": [["Y", "1a", 0, 0, 0], ["Y", "1b", "1/3", "2/3", 0.4942], ["Ni", "1a", 0, 0, 0.3304], ["Pt", "1a", 0, 0, 0.6411], ["Pt", "1b", "1/3", "2/3", 0.1655], ["Pt", "1b", "1/3", "2/3", 0.8386], ["In", "1c", "2/3", "1/3", 0.2555], ["In", "1c", "2/3", "1/3", 0.7445]], "relaxed_in": "r²SCAN", "starting_structure": "a calculated one from the Open Quantum Materials Database"}, "values": {"filled_shells": {"Y 4d": {"electrons_per_atom": 2.0, "centre_eV": -2.74, "lower_mark_eV": -5.9, "upper_mark_eV": -0.4}, "Ni 3d": {"electrons_per_atom": 8.9, "centre_eV": -1.34, "lower_mark_eV": -2.7, "upper_mark_eV": -0.8}, "Pt 5d": {"electrons_per_atom": 9.0, "centre_eV": -3.32, "lower_mark_eV": -4.7, "upper_mark_eV": -1.8}, "In 5s": {"electrons_per_atom": 1.2, "centre_eV": -6.24, "lower_mark_eV": -8.1, "upper_mark_eV": -1.5}, "In 5p": {"electrons_per_atom": 2.2, "centre_eV": -3.27, "lower_mark_eV": -5.8, "upper_mark_eV": -0.4}}, "states_at_the_fermi_level_per_eV_per_atom": 0.6, "mean_states_per_eV_per_atom_in_ranges_from_the_fermi_level": {"−1.5 to 0 eV": 0.96, "−0.3 to 0 eV": 0.5, "0 to 0.3 eV": 0.58, "0 to 1.5 eV": 0.45}, "shares_at_the_fermi_level_percent": {"In 5p": 32, "Y 4d": 26, "Pt 5d": 14, "Ni 3d": 13, "In 5s": 2, "the rest": 13}, "states_at_the_fermi_level_per_eV_per_atom_of_its_element": {"Y 4d": 0.61, "Ni 3d": 0.6, "Pt 5d": 0.22, "In 5s": 0.045, "In 5p": 0.77}}, "ground_state": {"method": "r²SCAN", "program": "our DFT code", "energy_above_hull_meV_per_atom": 47, "magnetic_order": "none"}, "notes_on_the_results": {"notes": ["Within 1.5 eV of the Fermi level the density of states, per eV and atom and averaged over about 0.1 eV, is highest (2.10) at −1.10 eV. It stays above half of that from −1.68 to −0.88 eV, which reaches beyond those 1.5 eV. Within 1.5 eV of the Fermi level it is lowest (0.24) at +0.75 eV."]}, "run_times": {"this_property": ["Our DFT code, r²SCAN single point with density of states (8 atoms, 324 k-points, 2,312-point k-mesh for the density of states): 37 s on 16 vCPUs (AMD EPYC)."]}}